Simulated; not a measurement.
{"material": "amorphous Sn₆₆Zn₂₉Si₅ oxide", "nominal_atomic_percent": {"O": 63.1, "Si": 1.85, "Sn": 24.35, "Zn": 10.7}, "how_its_cells_were_made": "The learned potential PET-MAD-S 1.6 cooled 6 melts of about 99 atoms (starting temperature 3300 to 4100 K) at 73 to 89 K/ps, with its pressure corrected to DFT's, to 45% of their starting temperature, and then to 300 K in a few ps. VASP, in r²SCAN+rVV10 without spin, then relaxed each glass's atoms and volume at 0 K. Springs kept the hot anions from pairing. So fast a quench leaves more disorder than a real glass has, and the composition may really crystallise or unmix.", "cell": "Number 1 of 6. One cell's values scatter about the glass's.", "atoms_in_the_cell": {"O": 63, "Si": 2, "Sn": 24, "Zn": 11}, "structure": {"method": "A learned potential's quench, last relaxed in r²SCAN+rVV10 by our DFT code.", "cubic_cell_side_angstrom": 10.897, "positions_angstrom": {"O": [[6.57, 10.8, 10.37], [3.62, 3.84, 2.92], [7.58, 2.4, 10.38], [1.76, 3.05, 0.6], [0.63, 5.18, 10.24], [6.73, 5.35, 5.51], [1.57, 2.43, 9.01], [0.51, 10.58, 8.33], [3.71, 0.13, 4.78], [1.57, 0.75, 2.9], [10.7, 8.4, 4.6], [4.07, 5.26, 5.52], [8.66, 9.49, 3.51], [2.78, 8.42, 1.16], [6.34, 1.84, 2.51], [6.76, 4.08, 1.49], [0.41, 9.77, 1.47], [8.36, 0.49, 8.38], [9.53, 3.78, 0.67], [8.64, 0.67, 1.47], [9.41, 9.49, 10.55], [8.62, 2.63, 3.71], [10.47, 1.16, 10.4], [3.61, 1.52, 1.71], [8.27, 5.52, 7.81], [1.75, 3.11, 5.0], [7.09, 5.85, 10.36], [1.21, 4.77, 7.45], [1.81, 6.65, 4.37], [1.58, 9.45, 6.23], [3.17, 9.74, 8.39], [0.21, 3.37, 2.87], [6.72, 8.66, 7.56], [4.86, 9.88, 2.2], [2.26, 0.84, 6.77], [9.9, 4.69, 5.22], [10.44, 7.35, 1.96], [1.57, 5.68, 1.98], [4.99, 7.87, 5.22], [9.06, 9.7, 6.23], [10.61, 6.8, 7.39], [8.32, 7.41, 5.26], [4.7, 2.2, 10.39], [7.61, 8.17, 1.22], [4.39, 4.72, 0.32], [5.57, 2.62, 5.3], [6.47, 3.34, 8.22], [9.62, 3.68, 8.87], [2.35, 7.24, 7.3], [2.39, 9.22, 3.53], [8.07, 1.28, 6.02], [3.84, 2.98, 7.3], [8.65, 5.53, 2.57], [10.8, 0.74, 5.04], [6.38, 10.52, 4.91], [1.14, 8.29, 9.75], [10.62, 2.66, 6.74], [3.06, 6.47, 9.73], [5.58, 0.51, 7.56], [5.58, 6.69, 2.53], [5.43, 5.99, 7.78], [2.44, 10.72, 10.74], [5.08, 8.12, 10.31]], "Si": [[9.14, 8.8, 4.89], [1.93, 10.34, 7.6]], "Sn": [[10.07, 4.73, 7.19], [7.27, 10.45, 6.88], [5.37, 4.14, 6.63], [9.38, 9.05, 1.71], [4.84, 9.49, 4.14], [2.89, 10.43, 1.82], [6.99, 1.56, 4.4], [0.45, 10.15, 10.36], [1.25, 6.41, 8.82], [0.95, 7.51, 5.93], [7.12, 6.9, 6.88], [8.18, 2.62, 1.71], [2.06, 2.66, 2.54], [8.53, 0.41, 10.38], [7.13, 6.18, 1.48], [0.13, 3.15, 10.28], [1.44, 7.62, 2.5], [6.05, 1.51, 9.19], [1.85, 2.88, 7.09], [7.8, 4.25, 9.46], [10.49, 2.75, 4.66], [4.95, 3.12, 1.43], [1.67, 10.81, 4.72], [3.18, 8.52, 10.04]], "Zn": [[4.06, 6.94, 6.67], [4.36, 1.28, 6.23], [2.54, 5.15, 0.42], [6.08, 9.25, 0.61], [10.5, 5.22, 1.86], [5.06, 6.1, 9.92], [2.86, 1.79, 10.31], [2.57, 4.86, 4.33], [8.38, 5.56, 4.4], [5.25, 6.07, 4.2], [9.89, 0.73, 6.97]]}}, "density": {"method": "The volume that VASP's r²SCAN+rVV10 gave after the learned potential's quench.", "known_error": "It was 4% from the measured density (root mean square) in 45 oxide glasses and dense films.", "g_per_cm3": 5.95}, "thermal_conductivity": {"method": "Calculated by the harmonic theory of Allen and Feldman, in r²SCAN+rVV10 without spin, by our plane-wave PAW DFT code. That relaxed the cell's atoms again at its volume, to 0.003 eV/Å, and found its force constants by perturbation theory, at 500 eV and Γ. They were interpolated to 4×4×4 wavevectors, with the long-ranged forces of the Born charges. A mode's diffusivity sums its couplings to the others by the heat flux, and we gave that sum's delta function a Gaussian's standard deviation of 1.1 meV, which is four spacings of the lower half of the modes. The modes have Bose–Einstein statistics, and the structure is frozen at every temperature. Anharmonicity, the long free paths of sound waves, any electrons' heat and a film's interfaces are left out.", "known_error": "It usually reads low, and it failed its check on films. For about 55 bulk oxide glasses at room temperature, it gave a median 0.8 of the measured value, and 0.65 to 1.1 for eight in ten. About a quarter of those were measured as diffusivities, which we multiplied by our own heat capacities. For 19 oxide and nitride films the median was 0.8 too, but that range was 0.5 to 1.6, and it predicted the changes between one laboratory's films no better than assuming none. In–Zn and In–Ga–Zn oxides read 0.45 to 0.75, and no oxide of Hf or Zr could be checked. Other temperatures are nearly unchecked, and the cold values can be much lower still, as Si₃N₄'s was at 100 K.", "cautions": ["Some of these results are doubtful; see the notes after them."], "at_300_k_w_per_m_k": 0.748, "along_x_y_and_z_at_300_k_w_per_m_k": [0.718, 0.748, 0.779], "by_temperature_w_per_m_k": {"100 K": 0.418, "150 K": 0.548, "200 K": 0.639, "250 K": 0.703, "300 K": 0.748, "400 K": 0.803, "500 K": 0.834, "600 K": 0.852}, "notes_on_the_results": {"cautions": ["In this cell, some interpolated modes away from Γ are imaginary, and are left out."]}}, "dielectric_response": {"method": "Perturbation theory in r²SCAN+rVV10 by our DFT code, on a shifted 2×2×2 mesh, with the ions' part from the harmonic modes at Γ. One soft mode can dominate that part in a cell.", "known_error": "These weren't themselves checked against measurements. In 356 oxide cells both constants were a median 2% above those of a method in VASP, whose static constant erred by about 25% against measured oxides. That one was 1.6 to 1.8 times too high for five of nine films with much La or Zr, and only 0.4 to 0.6 of the four highest measured constants, those of Nb₂O₅, SrTa₂O₆, LaLuO₃ and a bismuth borate.", "electronic_dielectric_constant": 4.04, "static_dielectric_constant": 13.6, "mean_born_charges_e": {"O": -2.01, "Si": 3.3, "Sn": 3.99, "Zn": 2.23}}, "run_times": ["r²SCAN+rVV10 relaxation, perturbation theory with a field and Allen–Feldman sums in our DFT code (100 atoms): 659 s on 16 vCPUs (AMD EPYC)."]}